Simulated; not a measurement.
{"step": "Ru(acac)3* → Ru(CH3C(O)CHC(CH2)O)(acac)2* + H*", "covered_by": "Zn*, 25 in the cell, or 15.7 a nm²", "abbreviations": {"acac": "acetylacetonate, C5H7O2"}, "face": "Ru(0001)", "about": "Part of a network of reactions for the thermal atomic layer deposition of Ru on itself. The slab was cut from the crystal at rev-vdW-DF2's lattice (a = 2.711, c = 4.276 Å), and is 6.4 Å thick, with its lowest 50% of atoms held. In rev-vdW-DF2's tests of this slab with Cl, CO and an adatom, a finer k-mesh than the energies' moved an energy of adsorption by up to 0.01 eV (0.5%), a wider cell (where the site was the same) by 0.01 eV (0.6%), and more held layers by 0.07 eV (3.3%), where the percentages are of those energies' mean size.", "method": "Plane-wave PAW DFT in our DFT code. rev-vdW-DF2 made the structures and vibrations, from starts that learned potentials proposed, and r²SCAN+rVV10, optB88-vdW and RPBE are single points on those structures. optB88-vdW is close kin to rev-vdW-DF2, so their agreement shows little. RPBE has no dispersion, so it binds large fragments too weakly, to the slab and to each other. A star marks what is adsorbed. Energies are electronic, with no zero-point energy unless they say so. PET-MAD ran with D3 dispersion. The slab is Ru100, with its lowest 50 atoms held, in a cell of 1.59 nm² by 30 Å, with a dipole correction. Its k-mesh is 2×2 shifted for structures and 3×3 shifted for energies, which are extrapolated from a Gaussian smearing of 0.2 eV. Each energy had a search for lower electronic states. rev-vdW-DF2's also tested for a magnet, and the other methods have spin only where it found one. In a bond or a structure the slab's atoms are marked (s) and the layer's (l), and z is from the slab's highest atom under the layer alone. Atoms count as bonded within 1.22 times the sum of their covalent radii plus 0.1 Å, and hollows of different stacking aren't told apart. Wavenumbers are with the slab held still, so by the reduced mass the stretch of a bond to one of its atoms is too low, by up to about half where that atom is much the lighter. The layer is held still too, so the stretch of a heavy atom's bond to one of its light atoms can be several times too low. The layer serves as the surface. Its atoms stay near their places in the lowest arrangement found in which all touch the slab, and none of the slab's moves by over about 1.8 Å. Each energy is taken against that layer alone. Whatever the equation names is added to the whole layer. Whether such a layer would form, or last at a process's temperature, isn't tested here. Each reactant and product is at its lowest found, in a cell of its own with the whole layer. But Ru(acac)3* was sought by landing the free molecule, so a lower form may lie behind a barrier. A path may pass through such a form, and the values still count from the given one.", "the_layer_alone_in_rev-vdW-DF2": {"copies_by_their_bonds": {"Zn to 3 Ru": 25}, "contacts_of_bonding_length_between_copies": {"Zn–Zn": 75}}, "search": "The learned potential PET-MAD began 18 scans and 40 guesses with the bonds half made, and refined the lowest. DFT tried 2 of its lowest paths, and a lower one may exist. Moves between sites are taken to be faster than the step.", "known_errors": ["Against 15 barriers of small molecules on Ru, Rh, Ir and NiAl, derived from measurements (three are those of functionals that match molecular beams, one of them RPBE), the mean absolute error was 0.41 eV (46% of the mean size) in rev-vdW-DF2, 0.50 (55%) in r²SCAN+rVV10, 0.35 (39%) in optB88-vdW and 0.16 (18%) in RPBE. On average rev-vdW-DF2 put the 7 from the gas 0.56 eV (77%) too low, the 5 splittings on the surface 0.29 eV (31%) too low and the 3 recombinations 0.28 eV (22%) too high. In rev-vdW-DF2, 29 differences between them of over 0.2 eV (0.87 on average) were 58% off, and 86% had the right sign. So rev-vdW-DF2 missed our pass mark (0.2 eV and 25%, with differences under 50% off and 85% right in sign). RPBE met it. Trends between faces are barely tested. No measured case had a halogen, a precursor or a large ligand, or was on Mo or a silicide.", "In all 26 whole reactions that were checked against tabulated enthalpies (of metal halides, carbonyls and RuO₄), all four methods put the way from the gaseous precursor to the film too far uphill, by a mean 1.6 to 1.9 eV a molecule (47% to 57% of the mean size). Their spread doesn't show this error, and how it's shared among the steps is unknown.", "That check is of clean faces. Among spectators only two values were checked, water's binding among O on Ru and CO's barrier to burning among O on Rh (with 0.44 of a layer, against the measured 0.5), and the mean absolute error was 0.18 eV (20% of the mean size) in rev-vdW-DF2, 0.33 (37%) in r²SCAN+rVV10, 0.18 (21%) in optB88-vdW and 0.27 (30%) in RPBE. These are too few for a pass.", "A lower arrangement may exist. A fragment that is no step's reactant has seldom had such a start.", "Of 161 random states and tops on covered faces, a search twice as long from another seed found one lower by over 0.1 eV for 29 (18%), by 1.12 eV at most, and only a higher one for 25. It found one for 1 of the 2 that had none.", "In 14 random cases with no spin in the narrower cells, VASP's r²SCAN+rVV10 gave the saddles' heights over their two ends within 0.008 eV of this program's on average (1.0% of their mean size), and 0.04 eV at worst."], "outcome": "The top is a saddle that was converged on DFT's forces, with a negative curvature along its mode. DFT relaxations from its two sides gave the structures before and after it. Those could stop at 0.05 eV/Å, so either may be a shelf and no true minimum.", "top_above_the_reactants_eV": {"covered": {"rev-vdW-DF2": 1.46, "r²SCAN+rVV10": 1.19, "optB88-vdW": 1.43, "RPBE": 3.1, "range": "1.91 eV, 106% of their mean size (0.27 eV without RPBE)"}, "clean": {"rev-vdW-DF2": 0.24, "r²SCAN+rVV10": 0.13, "optB88-vdW": 0.34, "RPBE": 0.28}}, "top_above_the_free_molecule_eV": {"covered": {"rev-vdW-DF2": 0.9, "r²SCAN+rVV10": 0.45, "optB88-vdW": 0.67, "RPBE": 3.38, "range": "2.93 eV, 217% of their mean size (0.45 eV without RPBE)", "signs": "agree"}, "clean": {"rev-vdW-DF2": -3.06, "r²SCAN+rVV10": -3.75, "optB88-vdW": -2.89, "RPBE": 1.29}}, "rise_of_the_top_from_the_clean_face_eV": {"rev-vdW-DF2": 3.96, "r²SCAN+rVV10": 4.2, "optB88-vdW": 3.55, "RPBE": 2.09, "range": "2.11 eV, 61% of their mean size (0.65 eV without RPBE)", "signs": "agree"}, "rates": {"about": "By transition-state theory, at kT/h over the highest in free energy of the top and the two sides, with no tunnelling, diffusion or count of equivalent paths. Where two fragments meet, a constant is per site, and is to be multiplied by both coverages. The adsorbate's atoms vibrate harmonically on a rigid slab, with imaginary modes and those under 50 cm⁻¹ raised to that, which understates the entropy of what is loosely bound. They leave out the layer's own vibrations and the entropy of its arrangements. The products apart have no energy here, so no rise to them is counted.", "°C": [200, 300, 400], "forward": {"rev-vdW-DF2_zero_point_change_to_the_top_eV": -0.24, "rev-vdW-DF2_prefactor_over_the_top_at_300_°C_per_s": "6.9e+11", "log10_rate_constant_per_s": {"rev-vdW-DF2": [-1.2, 1.1, 2.8], "r²SCAN+rVV10": [1.7, 3.5, 4.8], "optB88-vdW": [-0.9, 1.4, 3.0], "RPBE": [-18.6, -13.2, -9.4], "range": [20.3, 16.7, 14.2], "range_without_RPBE": [2.9, 2.4, 2.0]}}, "from_the_gas": {"about": "Of an ideal gas that is trapped at every collision, and then either leaves or takes this step, on 15 sites a nm².", "collisions_per_site_and_s_at_10_Pa": [4000.0, 3700.0, 3400.0], "log10_chance_per_collision": {"rev-vdW-DF2": [-15.3, -13.9, -12.8], "r²SCAN+rVV10": [-10.5, -9.9, -9.4], "optB88-vdW": [-12.9, -11.8, -11.0], "RPBE": [-41.8, -35.7, -31.3], "range": [31.3, 25.8, 21.9], "range_without_RPBE": [4.8, 4.0, 3.4]}}}, "in_rev-vdW-DF2": {"apart": {"Ru(acac)3*": "no bond to the slab"}, "along_the_path": {"before": {"eV_against_the_top_on_the_structures_mesh": -1.35, "parting_C30–H32_Å": 1.1, "bonded": "no bond to the slab"}, "top": {"eV_against_the_top_on_the_structures_mesh": 0.0, "parting_C30–H32_Å": 1.67, "bonded": "H to 1 Zn; O to 1 Zn; C to 1 Zn"}, "after": {"eV_against_the_top_on_the_structures_mesh": -0.77, "parting_C30–H32_Å": 3.14, "bonded": "C to 1 Zn; H to 2 Zn; O to 1 Zn"}}, "at_the_top": {"bonds_to_the_slab_Å": {"H32–Zn(l)": [1.76], "O35–Zn(l)": [2.1], "C36–Zn(l)": [2.44]}, "own_bonds_Å": {"C2–C6": 1.5, "Ru1–O7": 2.0, "C6–O7": 1.29, "C6–C8": 1.41, "C8–C10": 1.41, "C10–C11": 1.5, "Ru1–O15": 2.03, "C10–O15": 1.29, "C16–C20": 1.51, "Ru1–O21": 1.99, "C20–O21": 1.29, "C20–C22": 1.4, "C22–C24": 1.4, "C24–C25": 1.51, "Ru1–O29": 2.01, "C24–O29": 1.29, "C30–C34": 1.41, "Ru1–O35": 2.11, "C34–O35": 1.35, "C34–C36": 1.44, "C36–C38": 1.43, "C38–C39": 1.5, "Ru1–O43": 2.03, "C38–O43": 1.28}, "bader_charge_e": -0.78, "bader_charges_e": {"Ru1": 1.54, "C2": 0.01, "C6": 0.72, "O7": -1.07, "C8": -0.07, "C10": 0.72, "C11": 0.0, "O15": -1.09, "C16": 0.03, "C20": 0.73, "O21": -1.06, "C22": -0.06, "C24": 0.73, "C25": 0.02, "O29": -1.08, "C30": -0.11, "C34": 0.58, "O35": -1.12, "C36": -0.16, "C38": 0.77, "C39": 0.01, "O43": -1.08}, "work_function_eV": {"the_layer_alone": 4.74, "with_it": 3.78}, "moment_of_the_cell_μB": 0.66, "wavenumbers_cm-1": "1127i 21 24 31 48 51 56 60 64 71 80 87 92 96 108 114 139 150 168 173 177 178 191 202 210 213 217 235 253 259 263 278 283 303 327 337 363 414 417 424 433 446 457 516 531 533 566 605 625 630 639 644 665 668 675 756 763 770 814 881 906 914 923 928 936 943 981 990 999 1000 1002 1007 1008 1009 1010 1015 1016 1154 1175 1187 1235 1256 1261 1270 1289 1333 1340 1344 1347 1349 1355 1385 1390 1400 1407 1412 1416 1417 1422 1423 1424 1427 1443 1444 1461 1477 1495 1507 1508 2926 2930 2934 2948 2951 2983 2990 2992 3002 3005 3024 3026 3028 3034 3038 3047 3049 3091 3106 3124", "structure_Å": "Ru1 0.00 0.00 5.96; C2 -4.16 1.00 6.09; H3 -5.06 0.39 6.05; H4 -4.13 1.56 7.04; H5 -4.21 1.75 5.28; C6 -2.91 0.18 5.94; O7 -1.81 0.84 6.08; C8 -2.99 -1.20 5.68; H9 -3.98 -1.65 5.75; C10 -1.92 -2.06 5.37; C11 -2.13 -3.54 5.43; H12 -3.16 -3.84 5.19; H13 -1.91 -3.86 6.47; H14 -1.43 -4.07 4.78; O15 -0.73 -1.67 5.07; C16 -0.70 -1.64 9.83; H17 -1.75 -1.94 9.68; H18 -0.59 -1.24 10.85; H19 -0.09 -2.56 9.73; C20 -0.29 -0.65 8.78; O21 -0.40 -1.09 7.58; C22 0.16 0.63 9.15; H23 0.19 0.84 10.22; C24 0.62 1.64 8.30; C25 1.10 2.95 8.86; H26 2.16 3.10 8.59; H27 0.53 3.78 8.41; H28 1.00 2.99 9.95; O29 0.69 1.56 7.01; C30 1.67 3.22 4.67; H31 2.52 3.66 5.20; H32 2.08 4.26 3.44; H33 0.70 3.69 4.84; C34 1.67 1.81 4.55; O35 0.51 1.18 4.28; C36 2.87 1.04 4.67; H37 3.81 1.60 4.75; C38 2.89 -0.22 5.35; C39 4.20 -0.92 5.60; H40 4.18 -1.93 5.16; H41 4.35 -1.04 6.68; H42 5.05 -0.37 5.17; O43 1.86 -0.80 5.84; Zn(l) 1.77 3.15 2.11; Zn(l) 0.33 0.70 2.24; Zn(l) 3.18 0.69 2.27"}}, "notes": ["Ru(acac)3* is bound differently on the clean face (Ru to 1 Ru; C to 1 Ru (×5); O to 1 Ru (×3)), so the two faces' values are of unlike states.", "Ru(acac)3* is taken as it lands from the gas, with no full bond from its Ru to the slab. A form with one may be much lower, and may be the one in which it lands on another face.", "The top's structure and vibrations were found without spin. Its single point has spin, which lowers it by 0.03 eV in rev-vdW-DF2.", "In RPBE the reactant lies above the free molecule at this structure, so barriers and rates from that state mean little there."], "run_times": ["a search for a fragment's layers with the learned potential PET-MAD (129 atoms): 1,921 s on 16 vCPUs (Intel Xeon).", "anneals by molecular dynamics, and relaxations with a learned potential, and not DFT (125 atoms): 133 s on one shared H100.", "relaxations with a learned potential, and not DFT (125 atoms): 1 s on one shared H100.", "rev-vdW-DF2 relaxation of a slab in our DFT code, 2 runs (125 atoms): 103 to 199 s each on 16 vCPUs (AMD EPYC, Intel Xeon).", "rev-vdW-DF2 single point on a slab in our DFT code, with a search for lower electronic states, 2 runs (125 atoms): 157 to 946 s each on 16 vCPUs (AMD EPYC, Intel Xeon).", "a search for a fragment's poses with the learned potential PET-MAD (168 atoms): 2,516 s on 16 vCPUs (AMD EPYC).", "a search for a step's saddles with the learned potential PET-MAD (168 atoms): 2,844 s on 16 vCPUs (Intel Xeon).", "rev-vdW-DF2 search for a saddle and its ends in our DFT code, with the learned potential PET-MAD choosing the steps (168 atoms): 6,255 s on 16 vCPUs (Intel Xeon).", "a run of our DFT code that needed more memory, 2 runs (125 to 168 atoms): 373 to 616 s each on 16 vCPUs (Intel Xeon).", "rev-vdW-DF2 single point on a slab in our DFT code, with a search for lower electronic states, 2 runs (125 to 168 atoms): 466 to 2,233 s each on 32 vCPUs (AMD EPYC, Intel Xeon).", "r²SCAN+rVV10 single point on a slab in our DFT code, with a search for lower electronic states (125 atoms): 500 s on 16 vCPUs (AMD EPYC).", "optB88-vdW single point on a slab in our DFT code, with a search for lower electronic states (125 atoms): 170 s on 16 vCPUs (Intel Xeon).", "RPBE single point on a slab in our DFT code, with a search for lower electronic states (125 atoms): 166 s on 16 vCPUs (Intel Xeon).", "r²SCAN+rVV10 single point on a slab in our DFT code, with a search for lower electronic states (168 atoms): 1,734 s on 32 vCPUs (AMD EPYC).", "optB88-vdW single point on a slab in our DFT code, with a search for lower electronic states (168 atoms): 669 s on 32 vCPUs (AMD EPYC).", "RPBE single point on a slab in our DFT code, with a search for lower electronic states (168 atoms): 1,523 s on 32 vCPUs (Intel Xeon).", "rev-vdW-DF2 force constants of an adsorbate by finite differences in our DFT code, 8 runs (168 atoms): 1,719 to 4,049 s each on 16 vCPUs (AMD EPYC, Intel Xeon)."]}